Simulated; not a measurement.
{"film": "amorphous In–Ga–Zn oxide (In:Ga:Zn = 10:1:1)", "defect": "an oxygen vacancy", "method": "Plane-wave PAW DFT in VASP 6.6.1, with the potentials In_d, Ga_d_GW, Zn, O and H, at 450 eV, in a periodic amorphous cell of about 72 metal atoms, made self-consistent at the one k-point (¼, ¼, ¼). Each run begins with a rough one in PBEsol, which in a charged cell gives a BRMIX warning, as it starts from neutral atoms. Every run is a single point at a structure that r²SCAN relaxed in our DFT code, in a cell that a learned potential had quenched. A defect's structure is a minimum from a search about one site. It needn't be the lowest there, nor its charge the stable one. The cell has one defect for about 100 O, and a uniform background cancels any charge. Its O are matched to the perfect film's by the least movement, which also names any vacant site, and a distance from the defect is from the nearest of that site and its H. r²SCAN and LAK are meta-GGAs, and HSE06 is a screened hybrid. A quadrupole coupling, as NMR sees it, is C_Q = eQV_zz/h, where V_zz is the largest principal value in size of the electric field gradient at the nucleus, with the atoms at rest and no spin. η is that tensor's asymmetry, from 0 to 1, and near 1 the sign of C_Q means little. Q is 2.85783 for ²H, −25.58 for ¹⁷O, 772 for ¹¹⁵In, 107 for ⁷¹Ga and 122 for ⁶⁷Zn, in mb (Pyykkö, Mol. Phys. 116, 1328, 2018), the last good to 8%. The cores are frozen, so their polarisation is left out. The atoms described are any H, any hydroxyl's O, the nearest metal to any H on metal and, where electrons are trapped, the nearby metal or pair of metals whose spheres gain most s electrons in r²SCAN. Beside an H, those must also match the metals that hold the electrons in our DFT code. If that leaves no O or no metal, the most changed one is added, which is that within 4 Å whose 1s level the defect moves most, up or down. In, Ga and Zn count as bonded to O within 2.65, 2.35 and 2.5 Å, and to H within 2.45, 2.2 and 2.25, and H to O within 1.3.", "film's_making": "The film is modelled by 7 cubic, periodic and stoichiometric cells of 177 atoms, with no surface and no hydrogen of their own. A learned potential cooled each from a melt, at 30 K/ps from 1,900 to 700 K, at no pressure. Most compositions were cooled more slowly, but those like this one then tend to crystallise. 1 more of this film's cells was dropped for beginning to crystallise. r²SCAN relaxed the cells to zero pressure, though a cube keeps a shear stress of about 1 GPa, and aged them: it put a vacancy (neutral, and +2) or a proton at each O, or a hydride beside each metal atom, relaxed, undid that and relaxed again, and kept any form that was over 0.04 eV lower with no O–O or metal–metal bond. A wider search can still find lower ones. A sputtered or ALD film isn't made so, and its structure may differ.", "known_errors": "Against PySCF's r²SCAN with all electrons in 11 small molecules, the gradients at In, Ga and Zn were on average 10 to 12% too small with the usual potentials, and 2 to 4% with semicore ones, which free the next s and p shells. With either they were about 4% too small at O, and 3% too large at H. In four cells of amorphous InGaZnO₄, semicore potentials raised In's by 10%, Ga's by 9% and Zn's by 4%. No value here is corrected for that. In five defects' cells with the usual potentials, a cutoff of 600 eV or four k-points moved an element's in r²SCAN by under 1% on average. No larger cell was tried, and no second code has repeated a film.", "lab_check": "Against seven measured couplings of Zn, Ga and O in crystalline oxides and hydroxides, r²SCAN's median miss was 20%, which misses our bar of 15%, LAK's 20% and HSE06's 18%. r²SCAN's were 20 to 26% too small at three Ga, 43% at the one Zn, and up to 17% too large at three O. With semicore potentials, which we tried afterwards, its median miss was 18%. We found none at In or H, or in a film.", "series": "Quadrupole couplings: oxygen vacancies in amorphous In–Ga–Zn oxide (In:Ga:Zn = 10:1:1)", "cell": {"name": "cell 1, site 130, from a later search", "atoms_with_no_defect": "In60 Ga6 Zn6 O105", "side_Å": 13.34, "film's_density_g/cm³": 6.57}, "charge": "+2", "metals_about_the_vacant_site_in_the_perfect_film": "In2Zn", "atoms_within_4_Å_of_the_defect_or_described_below,_by_their_numbers_in_this_cell,_xyz_in_Å": "the vacant site: 0.00 0.00 0.00; O 118: 0.13 0.24 1.62; Zn 69: 0.82 -1.53 0.86; In 14: -1.82 0.95 0.84; In 28: 0.53 -0.70 -2.16; O 89: 0.84 -2.37 -0.80; O 109: -1.99 -2.08 0.22; O 149: -2.69 0.68 -1.10; O 82: 2.71 -0.99 1.14; In 50: 2.20 0.84 2.12; O 98: -0.22 1.21 -2.93; O 84: -1.10 2.97 0.65; O 87: 2.58 -0.37 -2.05; O 103: 1.70 2.62 -1.12; O 153: -2.43 -0.38 2.39; O 129: -1.20 -2.08 -2.49; In 3: -0.63 -1.05 3.32; In 11: -3.00 -1.34 -1.57; O 107: 0.79 -2.49 2.54; In 49: -0.95 -3.60 -0.80; O 165: 1.70 2.94 1.84", "nuclei": [{"nucleus": "¹⁷O of atom 118", "is": "the most changed O within 4 Å", "neighbours_(and_how_many_O_each_metal_has)": "Zn at 2.05 Å (4 O), In at 2.21 Å (5 O), In at 2.22 Å (5 O), In at 2.27 Å (5 O)", "from_the_defect_Å": 1.64, "in_the_perfect_film": "In at 2.09 Å (5 O), In at 2.15 Å (5 O), In at 2.18 Å (6 O)", "moved_from_there_Å": 1.35, "in_the_perfect_film_in_r²SCAN": {"C_Q_MHz": 4.62, "η": 0.38}, "C_Q_MHz": {"r²SCAN": -2.07, "LAK": -1.89, "HSE06": -2.23}, "η": {"r²SCAN": 0.58, "LAK": 0.58, "HSE06": 0.52}}, {"nucleus": "¹¹⁵In of atom 28", "is": "the most changed metal within 4 Å", "neighbours": "O at 2.08, 2.10, 2.17, 2.19 and 2.23 Å; nearest metal Zn at 3.15 Å", "from_the_defect_Å": 2.33, "in_the_perfect_film": "O at 2.08, 2.14, 2.14, 2.30, 2.32 and 2.33 Å; nearest metal Zn at 2.96 Å", "moved_from_there_Å": 0.25, "in_the_perfect_film_in_r²SCAN": {"C_Q_MHz": -244, "η": 0.56}, "C_Q_MHz": {"r²SCAN": 220, "LAK": 216, "HSE06": 238}, "η": {"r²SCAN": 0.32, "LAK": 0.32, "HSE06": 0.31}}], "other_atoms_within_4_Å": {"columns": "the atom (and its neighbours), its distance from the defect in Å, C_Q in MHz in the perfect film in r²SCAN, the same here in r²SCAN, LAK and HSE06, and η here in r²SCAN", "rows": ["Zn 69 (4 O) 1.94 17.9 -22.1 -22.3 -23.2 0.39", "In 14 (5 O) 2.22 -181 190 187 199 0.59", "O 89 (In2Zn2) 2.64 1.97 3.13 3.08 3.17 0.82", "O 109 (In3) 2.89 4.48 2.69 2.47 2.91 0.60", "O 149 (In3, was In3Zn) 2.98 2.23 4.01 3.80 4.21 0.30", "O 82 (In3Zn) 3.10 3.09 2.74 2.65 2.87 0.15", "In 50 (5 O) 3.17 253 182 178 191 0.07", "O 98 (In3Zn) 3.17 2.21 -3.62 -3.52 -3.76 0.72", "O 84 (In2Ga) 3.24 -4.61 4.86 4.54 5.04 0.89", "O 87 (In3) 3.32 -1.98 2.84 2.55 3.08 0.68", "O 103 (In2Ga) 3.32 4.74 4.13 3.85 4.31 0.37", "O 153 (In4) 3.43 3.31 3.09 2.85 3.31 0.22", "O 129 (In4) 3.46 1.24 1.71 1.73 1.71 0.45", "In 3 (5 O) 3.54 115 -172 -169 -185 0.26", "In 11 (5 O) 3.64 -150 -152 -151 -162 0.33", "O 107 (In3Zn) 3.65 -2.62 1.85 -1.78 2.05 0.97", "In 49 (6 O) 3.81 195 200 197 210 0.39", "O 165 (In3Ga) 3.86 2.31 3.78 3.55 3.92 0.36"]}, "run_times": ["r²SCAN ground state, with core levels and field gradients, in VASP, 2 runs (176 to 177 atoms): 693 to 807 s each on 16 vCPUs (AMD EPYC).", "LAK ground state, with core levels and field gradients, in VASP (176 atoms): 925 s on 16 vCPUs (AMD EPYC).", "HSE06 ground state, with core levels and field gradients, in VASP (176 atoms): 3,035 s on 16 vCPUs (Intel Xeon)."]}